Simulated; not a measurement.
{"formula": "AuGa2", "space_group": "Fm-3m", "property": "phonon spectrum", "method": {"name": "harmonic phonons by finite displacements in r²SCAN", "program": "The DFT code for the forces and phonopy 4.13 for the interpolation, with our own scripts for the force constants and sums", "known_error": "In our tests on crystals that r²SCAN makes metals without moments, the entropy at 298 K was typically 2% from the measured one and at worst 13% too low (13 crystals), the highest optical frequency at Γ, without any longitudinal shift, typically 4% and at worst 14% (14), and the zone's boundary wasn't tested."}, "notes": ["The force constants are from frozen waves at 6 distinct wavevectors, on a superlattice that is at least 12 Å across.", "The electrons are smeared by 0.15 eV, which weakens any anomaly that comes from the Fermi surface.", "The sums over the modes are given whether or not the crystal survives to each temperature, and leave out anharmonicity, thermal expansion and the electrons' part.", "The k-points can move a metal's low modes far: in our tests a denser mesh raised one by half in one metal, and made a large imaginary one real in another.", "An instability that the Fermi surface causes between the calculated wavevectors could be missed, as could a weak one to a uniform strain.", "The Debye temperature is that of a Debye spectrum with the same mean frequency, and can lie far from the usual one, which rests on the sound waves.", "The dispersion's lines are in the reciprocal axes of the conventional cell, and run from Γ up to the wave that doubles the primitive cell. A point with * is interpolated, which is least sure for the lowest branches, and can make a real mode imaginary.", "The values leave out spin–orbit coupling."], "structure": {"cell": {"a": 6.099}, "sites": [["Au", "4a", 0, 0, 0], ["Ga", "8c", 0.25, 0.25, 0.25]], "relaxed_in": "r²SCAN", "starting_structure": "a measured one from the Crystallography Open Database"}, "values": {"has_imaginary_modes": false, "highest_frequency_cm-1": 182, "optical_frequencies_at_gamma_cm-1": [136, 136, 136, 149, 149, 149], "frequencies_at_zone_boundary_cm-1": {"L": [28, 28, 99, 131, 131, 159, 161, 167, 167], "X": [58, 58, 102, 110, 110, 113, 168, 181, 181]}, "dispersion_cm-1": {"(ζ, 0, 0)": {"ζ = 0": [0, 0, 0, 136, 136, 136, 149, 149, 149], "ζ = 1/4*": [20, 20, 46, 129, 129, 133, 153, 156, 156], "ζ = 1/2": [37, 37, 79, 121, 121, 126, 162, 167, 167], "ζ = 3/4*": [52, 52, 96, 114, 114, 117, 167, 177, 177], "ζ = 1": [58, 58, 102, 110, 110, 113, 168, 181, 181]}, "(ζ, ζ, 0)": {"ζ = 0": [0, 0, 0, 136, 136, 136, 149, 149, 149], "ζ = 1/4*": [17, 31, 61, 125, 131, 132, 154, 159, 161], "ζ = 1/2": [35, 62, 82, 115, 125, 149, 161, 166, 175], "ζ = 3/4*": [54, 72, 84, 112, 116, 139, 173, 176, 178], "ζ = 1": [58, 58, 102, 110, 110, 113, 168, 181, 181]}, "(ζ, ζ, ζ)": {"ζ = 0": [0, 0, 0, 136, 136, 136, 149, 149, 149], "ζ = 1/8*": [13, 13, 43, 130, 133, 133, 152, 152, 156], "ζ = 1/4*": [21, 21, 75, 130, 130, 131, 159, 159, 164], "ζ = 3/8*": [26, 26, 93, 130, 130, 145, 164, 164, 166], "ζ = 1/2": [28, 28, 99, 131, 131, 159, 161, 167, 167]}}, "density_of_states": {"bin_width_cm-1": 10, "percent_of_modes": [0, 1, 3, 4, 5, 6, 3, 2, 7, 2, 0, 12, 11, 4, 3, 6, 15, 14, 1]}, "mean_frequency_cm-1": 118, "mean_frequency_by_element_cm-1": {"Au": 89, "Ga": 133}, "debye_temperature_of_the_mean_frequency_K": 227, "widest_gap_cm-1": 8, "branch_groups": [{"branches": 3, "range_cm-1": [0, 102], "kinetic_energy_percent": {"Au": 72, "Ga": 28}}, {"branches": 6, "range_cm-1": [110, 182], "kinetic_energy_percent": {"Ga": 86, "Au": 14}}], "zero_point_energy_meV_per_atom": 22.0, "vibrational_free_energy_meV_per_atom": {"50 K": 21, "100 K": 14, "200 K": -13, "298 K": -51, "600 K": -213, "1000 K": -488}, "vibrational_entropy_J_per_K_mol_atoms": {"50 K": 7.1, "100 K": 17.8, "200 K": 32.8, "298 K": 42.3, "600 K": 59.4, "1000 K": 72.1}, "isochoric_heat_capacity_J_per_K_mol_atoms": {"50 K": 11.1, "100 K": 19.3, "200 K": 23.3, "298 K": 24.2, "600 K": 24.8, "1000 K": 24.9}, "isochoric_specific_heat_at_298_K_J_per_g_K": 0.216, "mean_on_site_force_constant_N_per_m": {"Au": 120, "Ga": 79}, "rms_displacement_along_one_axis_at_298_K_Å": {"Au": 0.119, "Ga": 0.119}, "rms_displacement_along_one_axis_at_0_K_Å": {"Au": 0.037, "Ga": 0.047}}, "measured": ["Measured: Debye temperature 140 K (from 197Au recoil-free fraction, Mössbauer recoil-free fraction).", "Measured: Debye temperature 192 K (CaF2 type, calorimetric, from 1.4-4.2 K heat capacity, low-temperature calorimetry)."], "ground_state": {"method": "r²SCAN", "program": "dft", "energy_above_hull_meV_per_atom": 0, "magnetic_order": "none"}, "notes_on_the_results": {"notes": ["The zone's boundary is listed only where a wave doubles the cell. The softest mode there has 69% of its kinetic energy on Au and 31% on Ga, and moves the atoms mostly across the wavevector. Au moves furthest."]}, "run_times": {"this_property": ["r²SCAN single point, 4 runs: from 5 s (3 atoms, 3,456 k-points) to 2.8 min (12 atoms, 864 k-points) on 4 vCPUs, summing to 7.7 min.", "r²SCAN single point, 5 runs: from 21 s (6 atoms, 1,728 k-points) to 48 s (12 atoms, 864 k-points) on 16 vCPUs, summing to 2.6 min.", "r²SCAN single point (6 atoms, 1,728 k-points): 4 s on one H100 GPU.", "phonopy, phonon spectrum and thermal properties from given force constants (3 atoms): 1 s on 4 vCPUs (AMD EPYC).", "phonopy, phonon density of states from given force constants (3 atoms): 2 s on 4 vCPUs (AMD EPYC).", "phonopy, phonon dispersion from given force constants (3 atoms): 2 s on 4 vCPUs (AMD EPYC).", "Together these used 73 vCPU-minutes and 4 s of an H100."]}}